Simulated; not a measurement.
{"material": "amorphous C at 3.079 g/cm³", "nominal_atomic_percent": {"C": 100.0}, "how_its_cells_were_made": "Learned potentials (NEPs) cooled 6 melts of about 100 atoms (starting temperature 5400 to 6000 K) at 200 to 820 K/ps, at the stated density. Of several coolings of each, the amorphous one of lowest energy was annealed by the learned potential PET-MAD. The amorphous ones were 4 from NEP89. VASP, in r²SCAN+rVV10 without spin, then relaxed each glass's atoms at 0 K. Springs hindered gas molecules from forming while it was hot. The density is an input. So fast a quench leaves far more dangling bonds than a real film has, and the composition may really crystallise or unmix.", "cell": "Number 1 of 4. One cell's values scatter about the glass's.", "atoms_in_the_cell": {"C": 100}, "structure": {"method": "A learned potential's quench, last relaxed in r²SCAN+rVV10 by our DFT code.", "cubic_cell_side_angstrom": 8.652, "positions_angstrom": {"C": [[5.4, 7.61, 6.9], [2.9, 5.97, 2.83], [5.4, 4.47, 2.94], [2.79, 2.45, 7.53], [1.4, 7.94, 4.27], [1.66, 1.5, 5.12], [8.47, 4.89, 5.26], [4.73, 1.23, 7.67], [5.31, 4.67, 6.98], [1.4, 8.65, 5.6], [7.02, 0.46, 7.7], [7.73, 7.36, 5.69], [4.81, 2.8, 1.19], [8.36, 0.76, 7.11], [3.15, 5.02, 8.06], [7.72, 5.22, 3.92], [4.21, 6.8, 3.02], [5.7, 0.44, 6.84], [6.65, 1.67, 4.6], [4.3, 8.01, 3.89], [8.24, 7.43, 1.44], [6.82, 4.34, 0.12], [8.03, 1.28, 5.04], [6.73, 1.33, 0.25], [1.77, 3.4, 7.05], [4.56, 3.35, 3.58], [7.74, 5.11, 7.83], [1.91, 5.48, 3.79], [6.72, 7.42, 0.91], [6.74, 6.96, 6.83], [4.43, 4.34, 5.81], [8.6, 7.52, 8.58], [6.42, 3.1, 5.01], [5.67, 6.44, 1.38], [4.4, 6.96, 7.52], [5.43, 8.25, 4.59], [0.6, 1.87, 1.01], [8.19, 8.56, 2.42], [5.14, 2.17, 2.63], [5.54, 2.26, 8.53], [4.94, 3.22, 4.99], [5.52, 5.99, 2.95], [7.2, 7.66, 8.12], [0.98, 5.4, 0.77], [8.47, 0.03, 5.82], [4.63, 0.09, 1.28], [0.44, 5.77, 3.24], [6.83, 4.02, 3.61], [0.99, 2.72, 5.94], [3.2, 7.75, 8.06], [2.07, 8.36, 3.02], [2.28, 4.92, 6.89], [3.84, 0.43, 8.59], [2.6, 3.27, 2.17], [6.65, 6.28, 3.85], [1.83, 7.86, 7.08], [6.57, 1.77, 3.07], [7.69, 3.54, 1.16], [2.25, 4.21, 4.49], [7.51, 3.02, 2.81], [0.65, 6.43, 1.91], [7.91, 2.14, 0.7], [4.33, 7.26, 1.53], [2.55, 5.42, 0.62], [3.09, 4.6, 5.7], [0.68, 0.25, 3.26], [3.78, 1.91, 6.79], [1.43, 0.98, 0.37], [4.77, 4.29, 1.52], [6.99, 0.52, 2.44], [5.52, 0.89, 5.32], [3.21, 4.74, 1.8], [0.33, 6.25, 5.62], [3.33, 0.49, 3.43], [2.78, 1.51, 0.22], [0.3, 6.05, 8.17], [4.26, 1.88, 5.39], [1.2, 6.26, 6.91], [2.96, 6.99, 0.8], [6.2, 0.17, 1.26], [7.68, 4.53, 6.43], [3.39, 2.2, 1.41], [6.63, 5.49, 6.81], [8.3, 2.12, 6.32], [0.53, 1.5, 4.04], [6.65, 7.36, 4.62], [1.06, 6.55, 4.39], [0.33, 2.85, 3.37], [0.44, 4.07, 1.15], [0.82, 0.01, 8.01], [6.11, 3.43, 7.68], [1.13, 3.05, 1.96], [4.56, 5.47, 7.97], [0.82, 3.72, 4.79], [5.49, 5.19, 0.58], [3.03, 3.16, 3.63], [7.12, 3.18, 6.44], [4.07, 1.12, 2.3], [2.07, 7.12, 2.06], [3.02, 1.71, 4.42]]}}, "density": {"method": "It's an input.", "g_per_cm3": 3.08}, "pressure": {"method": "The static pressure at that density, in r²SCAN+rVV10 by our DFT code.", "known_error": "It was within 1.5 GPa of VASP's in 19 films. It depends on the quench, and isn't a prediction of a deposited film's stress.", "gpa": -1.9}, "thermal_conductivity": {"method": "Calculated by the harmonic theory of Allen and Feldman, in r²SCAN+rVV10 without spin, by our plane-wave PAW DFT code. That relaxed the cell's atoms again at its volume, to 0.003 eV/Å, and found its force constants by perturbation theory, at 500 eV and the k-point (¼, ¼, ¼). They were interpolated to 4×4×4 wavevectors. The long-ranged forces of the Born charges are left out in this cell, where the filled and empty levels at that k-point, which may be a defect's, lie within 0.5 eV, and the levels there are smeared by 0.05 eV. A mode's diffusivity sums its couplings to the others by the heat flux, and we gave that sum's delta function a Gaussian's standard deviation of 3.1 meV, which is four spacings of the lower half of the modes. The modes have Bose–Einstein statistics, and the structure is frozen at every temperature. Anharmonicity, the long free paths of sound waves, any electrons' heat and a film's interfaces are left out.", "known_error": "It failed its check, and can read far too low. For 17 films of silicon nitride, silicon and carbon at room temperature, it gave a median 0.7 of the measured value, and 0.4 to 1.0 for eight in ten. It told them apart no better than one constant does. Hydrogenated silicon came out at a third of the measured value, and a bulk diamond-like carbon at under a tenth. Three carbon films read 0.8 to 1.5 at room temperature, and 0.4 to 0.9 at 100 K.", "cautions": ["Some of these results are doubtful; see the notes after them."], "at_300_k_w_per_m_k": 2.35, "along_x_y_and_z_at_300_k_w_per_m_k": [2.52, 2.33, 2.2], "by_temperature_w_per_m_k": {"100 K": 0.475, "150 K": 0.959, "200 K": 1.47, "250 K": 1.94, "300 K": 2.35, "400 K": 2.98, "500 K": 3.4, "600 K": 3.68}, "notes_on_the_results": {"cautions": ["In this cell, halving or doubling the Gaussian changes the value at 300 K by 20%.", "In this cell, halving or doubling the Gaussian changes the value at 100 K by 56%."]}}, "notes_on_the_results": {"remarks": ["2 of the 6 melts ended with crystallites or stacked layers, and are left out."]}, "run_times": ["r²SCAN+rVV10 relaxation, perturbation theory and Allen–Feldman sums in our DFT code (100 atoms): 258 s on 16 vCPUs (AMD EPYC)."]}